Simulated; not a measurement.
{"formula": "YNbRh2Sb2", "space_group": "Pmn2_1", "property": "dielectric response", "method": {"name": "r²SCAN perturbation theory, at 0 K", "program": "dft"}, "notes": ["In our tests on crystals that have gaps under 1.5 eV and no Pb or Bi, the electronic permittivity was up to 40% off.", "The indices and the reflectance, at normal incidence, hold well below the gap and above the vibrations, and the polarisability is by Clausius and Mossotti's relation. A single permittivity is a mean over directions, and the single index and the reflectance follow from the mean electronic permittivity. The principal indices are listed lowest first, and the birefringence is their spread.", "Tensors have x along a and y in the plane of a and b, and a Born tensor is that of the atom at its site's listed position, with a row for each direction of the field. An element's sites are numbered in the structure's order.", "The listed frequencies are harmonic, at Γ and transverse, with each degenerate set given once. Stability away from Γ wasn't calculated.", "The static permittivity is for a cell that keeps its shape, so it leaves out any part from a piezoelectric strain.", "The values leave out spin–orbit coupling."], "caution": "Some of these results are doubtful; see the notes after them.", "structure": {"cell": {"a": 4.476, "b": 8.972, "c": 6.337}, "sites": [["Y", "2a", 0, 0.1236, 0], ["Nb", "2a", 0, 0.6208, 0.0142], ["Rh", "2a", 0, 0.3905, 0.2737], ["Rh", "2a", 0, 0.849, 0.2341], ["Sb", "2a", 0, 0.13, 0.4957], ["Sb", "2a", 0, 0.624, 0.523]], "relaxed_in": "r²SCAN", "starting_structure": "a calculated one from the Open Quantum Materials Database"}, "values": {"static_permittivity": 23.2, "electronic_permittivity": 16.8, "ionic_permittivity": 6.47, "refractive_index": 4.09, "principal_refractive_indices": [4.076, 4.095, 4.108], "birefringence": 0.032, "reflectance_below_the_gap": 0.369, "electronic_polarisability_Å3_per_formula_unit": 25.5, "static_permittivity_tensor": [[23.0, 0, 0], [0, 23.5, 0], [0, 0, 23.2]], "electronic_permittivity_tensor": [[16.8, 0, 0], [0, 16.6, 0], [0, 0, 16.9]], "born_charges_e": [{"site": "Y", "mean": 2.64, "tensor": [[2.41, 0, 0], [0, 3.02, -0.43], [0, 0.02, 2.49]]}, {"site": "Nb", "mean": 3.37, "tensor": [[3.73, 0, 0], [0, 2.89, 0.12], [0, -0.07, 3.49]]}, {"site": "Rh1", "mean": -4.89, "tensor": [[-4.92, 0, 0], [0, -4.59, 0.68], [0, 0.23, -5.16]]}, {"site": "Rh2", "mean": -4.12, "tensor": [[-4.18, 0, 0], [0, -4.21, -0.39], [0, -0.19, -3.95]]}, {"site": "Sb1", "mean": 1.22, "tensor": [[1.57, 0, 0], [0, 1.02, -0.08], [0, -0.23, 1.08]]}, {"site": "Sb2", "mean": 1.77, "tensor": [[1.4, 0, 0], [0, 1.87, -0.16], [0, -0.1, 2.04]]}], "infrared_active_frequencies_cm-1": [78, 95, 96, 106, 114, 127, 136, 145, 146, 152, 162, 174, 175, 182, 184, 185, 190, 195, 200, 204, 207, 210, 214, 221, 226, 243, 249], "permittivity_that_each_adds": [0.39, 0.03, 0.03, 0.01, 0.04, 0.06, 0.02, 0.02, 0.22, 0.0, 0.25, 0.36, 0.0, 0.01, 0.02, 0.2, 0.32, 0.98, 0.05, 0.32, 0.92, 1.05, 0.15, 0.42, 0.01, 0.04, 0.52], "other_optical_frequencies_cm-1": [90, 114, 146, 160, 201, 214], "highest_polar_longitudinal_frequency_cm-1": 264}, "ground_state": {"method": "r²SCAN", "program": "dft", "energy_above_hull_meV_per_atom": 0, "magnetic_order": "none"}, "notes_on_the_results": {"notes": ["The k-mesh may be coarse for the vibrations. It wasn't refined further, since a small error in their forces would change the static permittivity by under 4%.", "The least direct gap is only 1.11 eV in r²SCAN, whose gaps are usually too narrow, so the electronic permittivity and the figures that grow with it may be too large. In our tests r²SCAN's ε∞ was 7% above measurement in GaAs, but 29% in Cu₂O, whose band edge has d states.", "Of the 6.47 that the ions add to the mean permittivity, 1.05 comes from the vibration at 210 cm⁻¹ (kinetic energy 59% Rh, 27% Y and 11% Sb), 0.98 from that at 195 cm⁻¹ (52% Rh, 28% Nb and 16% Sb) and 0.92 from that at 207 cm⁻¹ (37% Rh, 34% Nb and 21% Sb). The lowest vibration that adds 0.1 or more is at 78 cm⁻¹ (45% Sb, 26% Rh and 25% Y), and adds 0.39. The polar vibrations' mean frequency, weighted by what each adds and taken over inverse squares, is 167 cm⁻¹.", "The lowest optical vibration's kinetic energy is 45% Sb, 26% Rh and 25% Y, and the highest one's 43% Nb and 42% Rh.", "The remaining notes are on the crystal's structure and ground state.", "Without spin–orbit coupling, a narrow gap in r²SCAN of a compound of Sb, Te, Hg or Tl can be too wide as well as too narrow."], "on_the_method": {"known_error": "In our tests against measurements, in r²SCAN, electronic permittivities over 5, in transition metals' compounds, were typically 16% too high (12 crystals), and static ones from 20 to 40 were 16% off (20, mostly measured at room temperature)."}}, "run_times": {"this_property": ["r²SCAN DFPT Γ-point phonons, permittivity and Born charges with their ground state (12 atoms, 96 k-points, further k-points of its own for the field's response): 4.3 min on 16 vCPUs (Intel Xeon)."]}}